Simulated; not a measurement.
{"formula": "BaLaZnNbO6", "space_group": "P1", "property": "Pockels effect", "method": {"name": "r²SCAN perturbation theory for χ⁽²⁾, the Raman tensors, the Born charges and the vibrations at Γ, in a clamped cell at 0 K and at low optical frequency", "program": "The DFT code, with our own scripts for combining those by Veithen, Gonze and Ghosez's formula", "known_error": "In our tests on ten bulk crystals with gaps over 1.5 eV in r²SCAN, a main entry was typically 16% from the measured one and 0.6 to 1.3 times it, but three or four times off against films of AlN and GaN, and other entries were rougher."}, "notes": ["r is in Voigt's notation, with x along a and y in the plane of a and b. Symmetry gives the entries that aren't listed, and all change sign in the inverted crystal.", "Each largest value is over all polarisations of the light and directions of the field. The field's sense, which isn't given, is the one that makes r positive, and its parts' signs follow that.", "A field E changes the refractive index n by −n³rE/2.", "The electrons' and the ions' parts are given for the six largest entries only.", "r²SCAN can make the gap of an oxide of Zn far too narrow and the electrons' response too large, as in our tests it made ZnO's d₃₃ three times what Zu et al. (arXiv:2304.14532) measured.", "The remaining notes are on the crystal's structure and ground state.", "In a wide-gap oxide of Ti, V, Nb, Ta, Mo or W, the gap in r²SCAN is typically 0 to 15% below the measured edge of absorption, by our tests."], "structure": {"cell": {"a": 5.718, "b": 5.698, "c": 5.699, "alpha": 90.37, "beta": 119.58, "gamma": 119.59}, "sites": [["Ba", "1a", 0, 0, 0], ["La", "1a", 0.0017, 0.5115, 0.4882], ["Zn", "1a", 0.501, 0.252, 0.7488], ["Nb", "1a", 0.5011, 0.7489, 0.2511], ["O", "1a", 0.0156, 0.5226, 0.0445], ["O", "1a", 0.464, 0.537, 0.5268], ["O", "1a", 0.4663, 0.9262, 0.951], ["O", "1a", 0.5001, 0.4632, 0.0548], ["O", "1a", 0.5777, 0.079, 0.4828], ["O", "1a", 0.9879, 0.955, 0.4862]], "relaxed_in": "r²SCAN", "starting_structure": "a calculated one from the Alexandria database"}, "values": {"largest_r_pm_per_V": 10.1, "largest_n3r_pm_per_V": 105, "largest_n3r_over_the_permittivity_along_the_field_pm_per_V": 2.82, "of_the_largest_r": {"light_polarised": "at θ = 18° from z and φ = 88° from x", "field": "at θ = 7° from z and φ = −62° from x", "electrons_part_pm_per_V": 0.61, "ions_part_pm_per_V": 9.49, "clamped_permittivity_along_the_field": 38.8, "vibrations_that_give_most": [{"frequency_cm-1": 113, "part_pm_per_V": 3.35, "kinetic_energy": "70% on La and 15% on Ba"}, {"frequency_cm-1": 95, "part_pm_per_V": 2.15, "kinetic_energy": "88% on O"}]}, "of_the_largest_n3r_over_the_permittivity": {"light_polarised": "at θ = 16° from z and φ = 89° from x", "field": "at θ = 12° from z and φ = 71° from x", "refractive_index": 2.181, "r_pm_per_V": 9.62, "electrons_part_pm_per_V": 0.67, "ions_part_pm_per_V": 8.95, "clamped_permittivity_along_the_field": 35.3, "vibrations_that_give_most": [{"frequency_cm-1": 113, "part_pm_per_V": 2.81, "kinetic_energy": "70% on La and 15% on Ba"}, {"frequency_cm-1": 95, "part_pm_per_V": 1.79, "kinetic_energy": "88% on O"}]}, "r_pm_per_V": {"r33": -8.99, "r62": 5.19, "r61": -4.97, "r51": 4.94, "r22": 4.6, "r43": -3.22, "r13": 2.89, "r12": -2.76, "r21": 2.71, "r63": -1.31, "r52": -1.1, "r31": -1.05, "r32": 0.51, "r42": 0.37, "r11": 0.27, "r53": 0.13, "r23": 0.08, "r41": -0.01}, "electrons_parts_pm_per_V": {"r33": -0.53, "r62": 0.52, "r61": -0.23, "r51": 0.31, "r22": 0.54, "r43": -0.28}, "ions_parts_pm_per_V": {"r33": -8.47, "r62": 4.66, "r61": -4.75, "r51": 4.63, "r22": 4.06, "r43": -2.94}, "refractive_indices_for_light_polarised": {"at θ = 18° from z and φ = 139° from x": 2.179, "at θ = 75° from z and φ = −75° from x": 2.191, "at θ = 81° from z and φ = 18° from x": 2.219}}, "ground_state": {"method": "r²SCAN", "program": "dft", "energy_above_hull_meV_per_atom": 42, "magnetic_order": "none"}, "notes_on_the_results": {"notes": ["The electrons' response keeps r²SCAN's own gap, which is about 3.8 eV on its k-mesh, though a mesh can miss the band edges. The cell is clamped, as above its acoustic resonances, so the part that a piezoelectric strain adds is left out.", "The product n³r is largest for about the same light and field as r."]}, "run_times": {"this_property": ["r²SCAN DFPT Raman tensors and χ⁽²⁾ with their ground state (10 atoms, 3×3×3 k-mesh, 5×5×5 k-mesh for the density and further k-points of its own for the field's response): 2.5 min on 16 vCPUs (Intel Xeon).", "r²SCAN DFPT Γ-point phonons, permittivity and Born charges with their ground state (10 atoms, 4×4×4 k-mesh, further k-points of its own for the field's response): 39 s on 16 vCPUs (Intel Xeon).", "Together these used 51 vCPU-minutes."]}}